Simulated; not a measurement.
{"defect": "a dangling bond on As, backed by two Ga and one As", "passivant": "H", "place": "1.2 Å into the GaAs from interface 2, the lower As-terminated (001) face of GaAs under Al₂O₃", "stack": "Al₂O₃ on As-terminated GaAs(001)", "series": ["one dangling bond's passivants (at H108, a dangling bond on As, backed by two Ga and one As) in a stack of Al₂O₃ on As-terminated GaAs(001), by the passivant", "H on the dangling bonds in a stack of Al₂O₃ on As-terminated GaAs(001)"], "model": "The clean cell has 242 atoms and is 11.3 × 11.3 Å in the plane. It repeats 19 Å of GaAs and 12 Å of amorphous Al₂O₃, with no vacuum. The cell is a periodic stack of 19 Å of GaAs(001), at its own r²SCAN lattice in the plane, and 12 Å of amorphous Al₂O₃, of about 3.1 g/cm³. The channel's two faces have 12 As–Al and 4 As–H bonds, and 4 As–As between their own atoms. The film has just enough oxygen to close every shell. The learned potentials NEP89 and PET-MAD melted the film and cooled it over about 110 ps, with restraints that kept the faces' chosen bonds, the layers and a small dipole, and kept it from crystallising. It was chosen from several such quenches for a clean gap and a weak field in the channel, in r²SCAN. r²SCAN made and undid 24 defects in it, to let it settle, and relaxed its atoms and its period. A real interface has many local structures, and this is only one model. Its faces' As was allowed to bond to the film's metal but not to O, which sets a large dipole. Eight As atoms there are threefold. In HSE06 the film's bands, and probably its defects' levels with them, lie 1.0 eV lower against the channel than on a cation-terminated (001) face, and the barrier for electrons is 0.4 eV in place of 1.4. Measured barriers are nearer the latter.", "method": "Plane-wave PAW DFT in our DFT code, with waves that fade out about a cutoff of 510 eV and end at 561, the one k-point (¼, ¼, ¼) and 0.01 eV of Gaussian smearing. The meta-GGA r²SCAN and the screened hybrid HSE06 each relaxed all the atoms, at a fixed lattice. The learned potential PET-MAD, which knows no charge, relaxed 12 starts of the bare defect and 12 with the passivant, and proposed their forms. Rough neutral single points, and then the relaxed states' orbitals, suggested which charges could be stable with the Fermi level between about -1.6 and 1.8 eV on HSE06's scale below. No charge past ±4 was tried, nor past ±2 in a cell that differs from the clean one only by an O atom or an added H. r²SCAN relaxed the likeliest forms, and any that were built by rule, with the charge +1, 0 or −1 when bare and 0 with the passivant. In each charge that the passivated one held, it also relaxed any new form among the lowest two that another learned potential found from those forms and 32 or more distortions. HSE06 relaxed the lowest of them, and further starts. Each charge's lowest state was then solved again with a free spin and a search for lower electronic states. A charge counts only if it stays at the defect, and its periodic images are removed by this study's own solution of Komsa and Pasquarello's model for layered dielectrics. The single points are only of the charges that HSE06 holds. So small a cell can't show a shallow level. A layer's band edges are calculated apart, in the same functional on a k-mesh, and lined up by the potential at its inner atoms. They are the bulk material's, and lack a thin layer's confinement, though a monolayer's are those of the lone sheet. A crystal's have r²SCAN's shift from spin–orbit coupling, which nothing else has, and a glass's lie in the tails of its bands. No energy has vibrations or temperature.", "known_errors": "Against 10 measured activation energies of H₂'s reaction with dangling bonds and of the H's loss, with zero-point terms, HSE06 was 0.35 eV off on average (16% of their size). That missed our marks, but beat predicting no change between like cases. The others' mean misses were: HISS 0.36 eV (17%), r²SCAN 0.39 eV (18%). At the Si and Ge of a channel, its barriers counted from H₂ in the gas were on average 0.33 eV too low (21%), and its energies to free an H atom 0.48 eV too high (18%). Some of the measured barriers count from H₂ dissolved in the oxide, which could move that first error by 0.1 eV (6%) either way. Those are all in Si, SiGe, SiC or SiO₂, and no other material's, passivant's or step's energy was checked. r²SCAN's anharmonic X–H stretches were on average 2.6% from 12 measured ones, some of them on free surfaces. That failed our check, as it did no better between like cases than predicting no change. Against 10 measured levels of dangling bonds at Si and SiC under SiO₂, HSE06 was 0.58 eV off on average (28% of the gap). That failed our check, as it did no better between like cases than predicting no change. On Si its +1/0 levels were on average 0.31 eV too low (28%), and its 0/−1 levels 0.13 eV too high (12%). On SiC those of a C adatom over a second-layer C, which may not be the measured centre, were 2.01 eV too high (62%). Against 46 measured levels of main-group defects in bulk crystals, placed in the middle of such stacks' channels, HSE06 gave a value for 43, and was 0.13 eV off on average (7% of the gap). That missed our marks, but beat predicting no change between like cases. Against 24 measured levels of transition metals placed likewise, HSE06 was 0.18 eV off on average (13% of the gap). That passed our check. Against 9 measured levels in insulators, which are less surely assigned, HSE06 gave a value for 7, and was 0.54 eV off on average (8% of the insulator's calculated gap), mostly too low. That missed our marks, but beat predicting no change between like cases. Against 36 measured valence offsets at insulators, HSE06 was 0.73 eV off on average (36% of their size), mostly too low. That missed our marks, but beat predicting no change between like cases. HSE06's isotropic hyperfine couplings were a median of 22% from 9 measured ones. That missed our marks, but beat predicting no change between like cases. This stack's HSE06 barrier for holes from GaAs into amorphous Al₂O₃, as a mean over its interfaces, is 1.01 eV (36%) over the median of 3 laboratories' measurements, which span 0.7 eV. This stack's HSE06 barrier for electrons from the valence edge of GaAs into amorphous Al₂O₃, as a mean over its interfaces, is 1.87 eV (54%) under the median of 2 laboratories' measurements. A 4×4 k-mesh moved r²SCAN's formation energies of seven defects by up to 0.03 eV (about 1%) in a stack on Si that is 12 Å wide, and a Si vacancy's by 0.18 eV (about 5%) in one of 11 Å. The search for forms had one round unless the method says two, and it can miss a lower one, above all in a glass. After one round, a harder search put some charge over 0.1 eV lower in r²SCAN in 18 of 70 random defects, by 0.55 eV on average (19% of those formation energies) and up to 1.3. After two, a third round did so in 8 of 50 others, by 0.47 eV on average (23% of those formation energies) and up to 1.0. A state with fewer than two unpaired electrons had our DFT code's light search for lower electronic states, and its standard one lowered none of 180 such states. In 139 defects, VASP's r²SCAN levels on the same structures differed by 0.02 eV on average (0.8% of the first layer's HSE06 gap). In 73 cases drawn at random, a wider search from another seed found a passivated form over 0.1 eV lower in r²SCAN for 21, by up to 3.44 eV (74% of its binding energy). In 69 cases, VASP's r²SCAN binding energy on the same structures differed by 0.03 eV on average (0.5%).", "notes": ["The passivated site is the clean stack's own, which was built round this H.", "In each charge the search preferred forms in which the passivant stays as a cap on that atom. One with other bonds can be lower.", "The lone interstitial: In HSE06's charge +1 it brings the new bonds As37–H243 and Ga46–H243. In HSE06's charge −1 it brings the new bond Ga41–H243.", "Bare: None of the other charges that were tried gave HSE06 a deep level in that range. This cell can't show a shallow level.", "With the passivant: No other charge was run, as no form had an orbital at the defect that could take one in that range. This cell can't show a shallow level.", "The interstitial H that some binding energies count from isn't at the named place in every charge. In HSE06 its charge −1 lies 9.5 Å into the GaAs."], "conventions": "Edges, levels and orbitals count from each functional's own valence edge of GaAs, where that layer comes nearest to the bare defect, though a lone interstitial inside that layer counts from the edge at its own place. A built-in field makes that edge vary with depth, which moves any energy that changes the charge. A binding energy is what it takes to remove the passivant, and a reaction energy is negative where passivation gives energy off. An energy at an edge or at mid-gap has the Fermi level there in GaAs, and each defect in its lowest held charge. Atoms keep their numbers in the clean stack, added ones follow those, and z runs across the layers. Each near atom is at its periodic image nearest the defect, so a bond may cross the cell's edge. An IAO charge is an atom's charge in our DFT code's intrinsic atomic orbitals.", "band_edges_eV": {"HSE06": {"GaAs": {"valence": 0.0, "conduction": 1.25}, "amorphous Al₂O₃": {"valence": -3.65, "conduction": 1.79}}, "HISS": {"GaAs": {"valence": 0.0, "conduction": 1.62}, "amorphous Al₂O₃": {"valence": -4.22, "conduction": 2.28}}, "TASK": {"GaAs": {"valence": 0.0, "conduction": 1.56}, "amorphous Al₂O₃": {"valence": -3.36, "conduction": 2.75}}, "r²SCAN": {"GaAs": {"valence": 0.0, "conduction": 0.85}, "amorphous Al₂O₃": {"valence": -3.06, "conduction": 1.32}}, "G₀W₀ from HSE06, in the bulk crystal, on HSE06's scale, with no like correction to the defect's levels": {"known_error": "G₀W₀'s edges aren't shown to be better than the hybrids'. It has no vertex terms or vibrations, its gap of Si is 1.41 eV, or 26% over the 1.12 measured at room temperature, and a start from r²SCAN made seven crystals' gaps 6 to 15% narrower.", "GaAs": {"valence": -0.58, "conduction": 0.91}}}, "binding_energy_eV": {"against a free H atom": {"at the valence edge": {"HSE06": 2.41, "HISS": 2.65, "r²SCAN": 2.26}, "at mid-gap": {"HSE06": 1.79, "HISS": 1.84, "r²SCAN": 1.83}, "at the conduction edge": {"HSE06": 1.16, "HISS": 1.03, "r²SCAN": 1.4}}, "against interstitial H, as found at one place 7.3 Å into the GaAs": {"at the valence edge, where HSE06 gives that the charge +1": {"HSE06": 0.89, "r²SCAN": 0.86}, "at mid-gap, where HSE06 gives that the charge +1": {"HSE06": 0.89, "r²SCAN": 0.86}, "at the conduction edge, where HSE06 gives that the charge −1": {"HSE06": 0.06, "r²SCAN": 0.38}}}, "reaction_energy_at_mid-gap_eV": {"exchanging atoms with H₂ molecules": {"HSE06": 0.48, "HISS": 0.42, "r²SCAN": 0.5}}, "effect on the gap of GaAs": {"bare, it has the charge −1 across the gap, as a fixed charge or an ionised acceptor; with the passivant, it is neutral across the gap": ["HSE06", "HISS", "r²SCAN"]}, "lowest_held_charges_as_the_Fermi_level_rises_through_that_gap": {"bare": {"HSE06": ["−1"], "HISS": ["−1"], "TASK": ["−1"], "r²SCAN": ["−1"]}, "passivated": {"HSE06": ["0"], "HISS": ["0"], "r²SCAN": ["0"]}}, "charge_transition_levels_eV": {"bare": "No deep level was found.", "passivated": "No deep level was found."}, "agreement_of_the_functionals": {"spread_of_the_binding_energy_at_mid-gap": "0.05 eV, or 3% of HSE06's binding energy", "all_give_the_reaction_with_the_elements_one_sign": true, "all_give_one_effect_on_the_gap": true}, "bare_at_mid-gap_in_HSE06": [{"charge": "−1", "net_spin_moment_mu_B": 0, "atoms": [{"atom": "As5", "bonds_angstrom": {"Ga14": 2.481, "As4": 2.483, "Ga13": 2.541}, "bond_angles_degrees": [98.6, 102.3, 107.4], "iao_charge": -0.1, "iao_charge_in_the_clean_stack": 0.18}], "largest_move_of_a_host_atom_angstrom": {"within 5 Å": 0.51, "beyond": 0.1}, "included_correction_for_periodic_images_eV": 0.05}], "passivated_in_HSE06": [{"charge": "0", "net_spin_moment_mu_B": 0, "atoms": [{"atom": "As5", "bonds_angstrom": {"H108": 1.513, "As4": 2.453, "Ga14": 2.523, "Ga13": 2.548}, "bond_angles_degrees": [100.4, 106.6, 107.2, 108.1, 109.8, 122.6], "iao_charge": 0.18, "iao_charge_in_the_clean_stack": 0.18}, {"atom": "H108", "bonds_angstrom": {"As5": 1.513}, "iao_charge": -0.04, "iao_charge_in_the_clean_stack": -0.04}], "distances_across_the_defect_angstrom": {"As5–H108": 1.51}, "largest_move_of_a_host_atom_angstrom": {"within 5 Å": 0.0, "beyond": 0.0}, "included_correction_for_periodic_images_eV": 0.0, "near_atoms_angstrom": {"As5": [-0.19, -0.08, 0.73], "H108": [0.19, 0.08, -0.73], "As4": [-1.89, -1.84, 0.55], "Ga14": [1.83, -1.06, 1.89], "Ga13": [-1.37, 2.02, 1.56], "Al179": [0.28, -0.2, -2.94], "O235": [-1.51, -0.57, -2.58], "O130": [-0.42, 1.6, -2.59], "O198": [0.46, -2.13, -2.36], "O240": [2.15, -0.32, -2.47], "Al211": [2.14, -1.94, -1.62], "Al224": [-1.9, -2.12, -1.84], "Al209": [-2.21, 1.07, -2.84], "As6": [2.88, 2.81, -0.16], "As18": [-2.62, 0.51, 3.09], "As23": [0.4, -2.46, 3.26], "Ga15": [-0.85, -3.82, 1.68], "Al153": [0.15, 3.24, -2.84], "O200": [0.33, -0.27, -4.65]}}], "hydrogen's_vibrations_in_r²SCAN": {"charge": "0", "stretches_with_only_that_bond's_atoms_moving_per_cm": [{"bond": "As5–H108", "length_angstrom": 1.514, "with_H": {"harmonic": 2173, "anharmonic_fundamental": 2108}, "with_D": {"harmonic": 1547, "anharmonic_fundamental": 1514}}], "harmonic_modes_of_its_H_with_all_other_atoms_held_per_cm": [477, 592, 2162], "their_zero_point_energy_eV": {"H": 0.2, "D": 0.142}}, "higher_forms_with_the_passivant": {"charge 0": {"r²SCAN": [{"eV_higher": 0.38, "net_spin_moment_mu_B": 0, "new_bonds_angstrom": {"Ga14–H108": 1.91}, "broken_bonds_angstrom": {"As5–Ga14": 3.18}}]}}, "run_times": ["r²SCAN relaxation in our DFT code, 36 runs (241 to 243 atoms): 146 to 1,665 s each on 16 vCPUs (AMD EPYC, AMD EPYC 9755, AMD EPYC 9R45, Intel Xeon, Intel Xeon 6975P-C, Intel Xeon Platinum 8488C).", "search of the defect's forms with the learned potential PET-MAD, 4 runs (241 to 243 atoms): 129 to 420 s each on 16 vCPUs (AMD EPYC, Intel Xeon).", "r²SCAN single point with a search for lower states in our DFT code, 6 runs (241 to 243 atoms): 100 to 707 s each on 32 vCPUs (AMD EPYC, AMD EPYC 9755, Intel Xeon).", "r²SCAN rough single points on the proposed forms in our DFT code, 6 runs (241 to 243 atoms): 45 to 205 s each on 16 vCPUs (AMD EPYC, Intel Xeon, Intel Xeon 6975P-C).", "r²SCAN relaxation in our DFT code (241 atoms): 24 s on one H100.", "HSE06 relaxation in our DFT code (242 atoms): 32 s on one H200.", "HSE06 single point with a search for lower states in our DFT code (242 atoms): 48 s on one H200.", "HSE06 relaxation in our DFT code, 6 runs (241 to 243 atoms): 246 to 2,180 s each on 32 vCPUs (AMD EPYC, AMD EPYC 9755, Intel Xeon).", "HSE06 relaxation in our DFT code (241 atoms): 36 s on one H100.", "HSE06 single point with a search for lower states in our DFT code, 2 runs (241 to 242 atoms): 1,100 to 1,109 s each on 32 vCPUs (AMD EPYC, Intel Xeon).", "HISS single point with a search for lower states in our DFT code, 2 runs (241 to 242 atoms): 62 s each on one H100.", "HISS single point with a search for lower states in our DFT code (242 atoms): 74 s on one H200.", "TASK single point with a search for lower states in our DFT code (241 atoms): 14 s on one H100.", "TASK single point with a search for lower states in our DFT code (242 atoms): 99 s on 32 vCPUs (AMD EPYC).", "relaxations with a learned potential, and not DFT, 7 runs (242 to 243 atoms): 4 to 10 s each on one shared H100.", "r²SCAN displacements of hydrogen in our DFT code (242 atoms): 573 s on 16 vCPUs (AMD EPYC).", "HSE06 single point with a search for lower states in our DFT code, 3 runs (243 atoms): 46 to 67 s each on one H100."]}